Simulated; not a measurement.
{"formula": "KBiHg2F8", "space_group": "Pmmm", "property": "spin–orbit splittings at the band edges", "method": {"name": "r²SCAN with spin–orbit coupling", "program": "dft", "known_error": "In our tests on 11 semiconductors with no atom heavier than tellurium, r²SCAN's split-off energies were typically 5% under the measured ones (in Carrier and Wei, arXiv:cond-mat/0403409), while its gaps are usually too narrow, and its spin splittings have had only one test against measurement (Sakano et al., arXiv:1205.3005)."}, "notes": ["The bands, and so the gap, were made self-consistent with spin–orbit coupling, with no atom moved.", "The crystal has an inversion, which with time reversal keeps every level twofold, so no band's spins are split.", "Coordinates of k are in the reciprocal axes of the conventional cell."], "caution": "The crystal's structure or ground state is in some doubt; see the notes after the results.", "values": {"r²SCAN_gap_without_the_coupling_eV": 2.98, "r²SCAN_gap_with_the_coupling_eV": 2.89, "valence_top_at": "zone-boundary point k = (0.5, 0.5, 0)", "conduction_bottom_at": "zone-boundary point k = (0, 0.5, 0)", "valence_spin_splitting_meV": 0, "valence_spin_splitting_coefficient_α_eV_Å": 0, "conduction_spin_splitting_meV": 0, "conduction_spin_splitting_coefficient_α_eV_Å": 0}, "structure": {"cell": {"a": 4.045, "b": 5.711, "c": 7.934}, "sites": [["K", "1a", 0, 0, 0], ["Bi", "1c", 0, 0, 0.5], ["Hg", "2t", 0.5, 0.5, 0.2373], ["F", "2o", 0.5, 0.271, 0], ["F", "2p", 0.5, 0.2366, 0.5], ["F", "4u", 0, 0.2612, 0.2769]], "relaxed_in": "r²SCAN", "starting_structure": "a calculated one from the Alexandria database"}, "ground_state": {"method": "r²SCAN", "program": "dft", "energy_above_hull_meV_per_atom": 36, "magnetic_order": "none"}, "notes_on_the_results": {"notes": ["Without the coupling, neither edge is a threefold level that lies clear of the other bands, so no split-off energy is given.", "The remaining notes are on the crystal's structure and ground state.", "Spin–orbit coupling narrows the gap in r²SCAN little, if at all. In our tests on such compounds of Pb, Bi or Po, that gap was typically 20 to 30% narrower than HSE06's, which may itself be too wide."]}, "run_times": {"this_property": ["r²SCAN+SOC single point with band energies (12 atoms, 48 k-points, with a search for the band edges over many further k-points): 14 s on 16 vCPUs (Intel Xeon)."]}}